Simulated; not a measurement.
{"formula": "Li4MnV3O8", "space_group": "C2/m", "property": "effective masses", "method": {"name": "r²SCAN+U without spin–orbit coupling or phonons, as the bare bands' conductivity masses, averaged over each edge's carriers at 300 K", "program": "The DFT code and BoltzTraP2 26.3.1"}, "notes": ["A carrier's mass is the harmonic mean over directions.", "The distance to the next band is the least at one k-point, among the states within 0.1 eV of the edge.", "A density-of-states mass is that of one band with both spins which would hold as many carriers.", "The moments are held in their order, which a real crystal may have lost at 300 K. Another order, even of nearly the same energy, can halve or double a heavy mass.", "The calculated cell is nearly 4 copies of a smaller one. That folds the bands, so the next band can be the same one, brought from another wavevector.", "These masses can depend strongly on the U, and with the same U two codes differed by a quarter in one of our tests. Real carriers in such a crystal may hop as small polarons, which are left out.", "The remaining notes are on the crystal's structure and ground state.", "In our tests on oxides, the gap in r²SCAN with a U missed measured ones by 0.5 eV on average, and was about as often too wide as too narrow.", "r²SCAN+U can choose the wrong magnetic order, or give one to a crystal that really has none."], "caution": "Some of these results are doubtful; see the notes after them.", "structure": {"cell": {"a": 10.381, "b": 5.78, "c": 5.832, "beta": 124.54}, "sites": [["Li", "2a", 0, 0, 0], ["Li", "2b", 0, 0.5, 0], ["Li", "4f", 0.25, 0.25, 0.5], ["Mn", "2c", 0, 0, 0.5], ["V", "2d", 0, 0.5, 0.5], ["V", "4e", 0.25, 0.25, 0], ["O", "4i", 0.2575, 0, 0.773], ["O", "4i", 0.2558, 0, 0.2433], ["O", "8j", 0.0062, 0.2439, 0.7369]], "relaxed_in": "r²SCAN+U (U = 1.7 eV on Mn and 1 eV on V)", "starting_structure": "a calculated one from the Materials Project"}, "values": {"electron_mass_mₑ": 4.5, "electron_masses_by_direction_mₑ": {"along b": 1.8, "at 25° from the normal to the bc plane": 11, "at 11° from [10−1]": 28}, "electron_density_of_states_mass_mₑ": 6.7, "effective_density_of_conduction_states_at_300_K_per_cm3": 4.4e+20, "distance_to_the_next_conduction_band_of_its_spin_eV": 0.44, "distance_to_the_conduction_bottom_of_the_other_spin_eV": 0.16, "hole_mass_mₑ": 3.8, "hole_masses_by_direction_mₑ": {"at 26° from the normal to the bc plane": 1.8, "along b": 5.8, "at 11° from [10−1]": 18}, "hole_density_of_states_mass_mₑ": 3.2, "effective_density_of_valence_states_at_300_K_per_cm3": 1.5e+20, "distance_to_the_next_valence_band_of_its_spin_eV": 0.08, "distance_to_the_valence_top_of_the_other_spin_eV": 0.22}, "ground_state": {"method": "r²SCAN+U", "program": "dft", "energy_above_hull_meV_per_atom": 33, "magnetic_order": "ferrimagnetic", "kind_of_order_is_decided_in_this_method": false}, "notes_on_the_results": {"notes": ["The gap of these bands, 0.72 eV, is well under HSE06's, 2.20, but HSE06 can overstate the gaps of such compounds, so either may be the nearer.", "The remaining notes are on the crystal's structure and ground state.", "The magnetic order is undecided, since the lowest states are too close to rank with confidence.", "Against the structure on which the magnetic orders were first compared, the lowest one's relaxation shifts atoms by up to 0.06 Å."], "on_the_method": {"known_error": "We have no test on magnets or on bands as narrow as its electrons' and holes', whose masses depend strongly on the functional and the U, and whose real carriers often hop as small polarons."}}, "run_times": {"this_property": ["r²SCAN+U single point with band energies, 6 runs (16 atoms, 320 k-points, spin-polarised): from 15 s (bands at 1 k-point) to 39 s (bands at 320 k-points) on 16 vCPUs (Intel Xeon), summing to 2.9 min.", "BoltzTraP2, band interpolation and Boltzmann transport (16 atoms, 8 bands, 624 irreducible k-points): 12 s on 4 vCPUs (AMD EPYC).", "Together these used 47 vCPU-minutes."]}}